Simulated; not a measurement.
{"formula": "C24H16CuF6O4", "space_group": "P-1", "property": "orbital make-up of the electronic states", "method": {"name": "r²SCAN+rVV10, with Löwdin's projections of the states", "program": "our DFT code", "known_error": "In our tests on 61 crystals, our DFT code and VASP agreed within 0.05 eV on a centre and 1 point on a share nine times in ten, but another choice of orbitals often changes a share by 10 to 60% of itself, and typically moves a centre by 0.1 eV, or by 0.3 for an early metal's d and 0.7 for a metal's p."}, "notes": ["Our DFT code projects the states on free atoms' orbitals, made orthogonal by Löwdin's method, and our own script averages over energy, so counts and shares are approximate.", "A shell's centre is the mean energy of the middle 80% of its filled states, over all its element's atoms, and its marks are the means around their 10% and 90% points. Its count includes its share of the bonds, so a formally empty shell has one too.", "Energies are from the valence-band top, and states are counted down to −12 eV. A shell may have gaps between its marks, so its centre is a mean and needn't be a level. Weight in a distant band can pull a mark far out, and the centre too.", "The shares of the highest filled and the lowest empty state are means over any states that are degenerate with them. Those within 0.3 eV can differ, since a flatter band nearby can outweigh that state.", "The rest of the states lies in shells that aren't named, such as most elements' outer s, or in no orbital, as between the atoms. Most metals' empty p shells aren't projected on, so their neighbours' counts and shares take in part of that weight.", "The remaining notes are on the crystal's structure and ground state.", "r²SCAN binds monovalent Cu in oxides too weakly against divalent Cu and the metal, by about 0.1 eV for each Cu atom in our test against measurement. So it makes Cu₂O unstable against CuO and Cu, though the real one is stable.", "Without a U, the gap in r²SCAN+rVV10 of a compound with moments on an open d shell can be several times too narrow.", "r²SCAN+rVV10 can choose the wrong magnetic order, or give one to a crystal that really has none."], "caution": "Some of these results are doubtful; see the notes after them.", "values": {"filled_shells": {"Cu 3d": {"electrons_per_atom": 9.2, "centre_eV": -2.36, "lower_mark_eV": -5.0, "upper_mark_eV": -1.1}, "H 1s": {"electrons_per_atom": 0.7, "centre_eV": -5.66, "lower_mark_eV": -10.2, "upper_mark_eV": -2.9}, "C 2p": {"electrons_per_atom": 2.6, "centre_eV": -5.32, "lower_mark_eV": -10.2, "upper_mark_eV": -1.3}, "O 2p": {"electrons_per_atom": 4.7, "centre_eV": -4.54, "lower_mark_eV": -8.3, "upper_mark_eV": -1.0}, "F 2p": {"electrons_per_atom": 5.1, "centre_eV": -6.76, "lower_mark_eV": -10.3, "upper_mark_eV": -4.9}}, "shares_within_0.3_eV_of_the_valence_band_top_percent": {"O 2p": 41, "C 2p": 34, "Cu 3d": 19, "H 1s": 2, "F 2p": 1, "the rest": 3}, "shares_within_0.3_eV_of_the_conduction_band_bottom_percent": {"Cu 3d": 57, "O 2p": 29, "C 2p": 6, "F 2p": 1, "the rest": 6}, "shares_of_the_highest_filled_state_percent": {"O 2p": 46, "Cu 3d": 24, "C 2p": 24, "F 2p": 1, "H 1s": 1, "the rest": 4}, "shares_of_the_lowest_empty_state_percent": {"Cu 3d": 58, "O 2p": 29, "C 2p": 6, "F 2p": 1, "the rest": 6}, "other_spins_edge_below_the_valence_band_top_eV": 0.11, "other_spins_edge_above_the_conduction_band_bottom_eV": 0.34, "top_and_bottom_have_opposite_spins": true}, "structure": {"cell": {"a": 6.454, "b": 9.253, "c": 9.309, "alpha": 67.69, "beta": 73.04, "gamma": 86.12}, "sites": [["Cu", "1a", 0, 0, 0], ["H", "2i", 0.1173, 0.8587, 0.6273], ["H", "2i", 0.1752, 0.1444, 0.5427], ["H", "2i", 0.3169, 0.3588, 0.5832], ["H", "2i", 0.3331, 0.6752, 0.794], ["H", "2i", 0.3747, 0.3155, 0.8427], ["H", "2i", 0.4038, 0.2203, 0.1175], ["H", "2i", 0.4367, 0.539, 0.3101], ["H", "2i", 0.4077, 0.6659, 0.5018], ["C", "2i", 0.1215, 0.5278, 0.2049], ["C", "2i", 0.1411, 0.7046, 0.1666], ["C", "2i", 0.2359, 0.9035, 0.664], ["C", "2i", 0.267, 0.0638, 0.6176], ["C", "2i", 0.3029, 0.7618, 0.2046], ["C", "2i", 0.3154, 0.924, 0.1759], ["C", "2i", 0.3559, 0.8002, 0.7582], ["C", "2i", 0.415, 0.1237, 0.6662], ["C", "2i", 0.4586, 0.2961, 0.6115], ["C", "2i", 0.4691, 0.981, 0.2348], ["C", "2i", 0.481, 0.6632, 0.2617], ["C", "2i", 0.5025, 0.8578, 0.8083], ["O", "2i", -0.0005, 0.7788, 0.1], ["O", "2i", 0.2035, 0.027, 0.1008], ["F", "2i", 0.0472, 0.5082, 0.8324], ["F", "2i", 0.0934, 0.44, 0.3638], ["F", "2i", 0.3004, 0.4802, 0.1199]], "relaxed_in": "r²SCAN+rVV10", "starting_structure": "a measured one from the Crystallography Open Database"}, "ground_state": {"method": "r²SCAN+rVV10", "program": "our DFT code", "energy_above_hull_meV_per_atom": 259, "magnetic_order": "ferromagnetic", "kind_of_order_is_decided_in_this_method": false}, "notes_on_the_results": {"notes": ["What a shell has below the lowest energy that is counted, as in the 2s bands of N, O and F, is left out, so its count can be short. That limit may run through a band here, so the marks and centres of H 1s, C 2p and F 2p may depend on it.", "The remaining notes are on the crystal's structure and ground state.", "Its volume ends 8% smaller than in the measured structure from which it began. The calculation leaves out thermal and zero-point expansion.", "The magnetic order is undecided, since the lowest states are too close to rank with confidence."]}, "run_times": {"this_property": ["Our DFT code, r²SCAN+rVV10 single point with density of states (51 atoms, 36 k-points, 441-point k-mesh for the density of states, spin-polarised): 15 min on 16 vCPUs (Intel Xeon)."]}}